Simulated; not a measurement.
{"formula": "Ca3ScSe4", "space_group": "Cmmm", "property": "Bader charges", "method": {"name": "r²SCAN, with Bader's analysis of the density", "program": "our DFT code", "known_error": "In our tests on over 100 crystals, our DFT code's and VASP's mean charges of an element differed by 0.01 e in the median, and by about 0.3 e at most, in perchlorates, where our DFT code's match a calculation with all the electrons."}, "notes": ["A Bader charge is not an oxidation state: in a salt it's usually smaller, and in an alloy it also counts how the atoms share the space.", "Our own script averages the atoms' charges, and gives any maximum of the density on a bond between two like atoms of a non-metal or metalloid to those atoms.", "Electrons between the atoms, as in an electride, count as an atom's unless the density has a maximum there."], "caution": "The crystal's structure or ground state is in some doubt; see the notes after the results.", "structure": {"cell": {"a": 8.23, "b": 11.589, "c": 4.082}, "sites": [["Ca", "2a", 0, 0, 0], ["Ca", "4f", 0.25, 0.25, 0.5], ["Sc", "2b", 0.5, 0, 0], ["Se", "4h", 0.263, 0, 0.5], ["Se", "4i", 0, 0.2576, 0]], "relaxed_in": "r²SCAN", "starting_structure": "a calculated one from the Alexandria database"}, "values": {"mean_charges_e": {"Ca": 1.46, "Sc": 1.68, "Se": -1.51}, "mean_basin_volumes_Å3": {"Ca": 13.6, "Sc": 12.3, "Se": 35.4}}, "ground_state": {"method": "r²SCAN", "program": "our DFT code", "energy_above_hull_meV_per_atom": 49, "magnetic_order": "ferromagnetic", "kind_of_order_is_decided_in_this_method": false}, "notes_on_the_results": {"notes": ["The remaining notes are on the crystal's structure and ground state.", "The magnetic order is undecided, since the lowest states are too close to rank with confidence. DFT often gives a metal weak moments that the real one lacks, so this one's may not be real."]}, "run_times": {"this_property": ["Our DFT code, r²SCAN single point with Bader charges (8 atoms, 432 k-points, spin-polarised): 36 s on 16 vCPUs (AMD EPYC)."]}}